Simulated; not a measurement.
{"material": "amorphous SiO₂/largely crystalline HfO₂ with an oxide layer of Sr, at 3.6×10¹⁴ cations/cm²", "family": "thinner and thicker dipole layers between amorphous silica and largely crystalline hafnia", "design": {"dopant": "Sr", "codopant": null, "share": 50, "cations": 4}, "added_cations_1e14_per_cm2": {"Sr": 3.63}, "method": "Learned potentials made this structure. NEP89 quenched the two films, and PET-MAD relaxed them, and then, with every mass set to 25 u, melted the middle of the stack at 5000 K, held it at 3200 K for 4.5 ps, cooled it to 1400 K in 9 ps and then to 100 K, and relaxed it. r²SCAN at 500 eV (PAW, Γ point, dipole correction) then relaxed it for up to 12 steps, towards 0.12 eV/Å. Atoms tagged 0 stayed where the potentials put them, and those tagged 2 moved as one body. The undoped stacks' and crystalline oxides' values were calculated beforehand in the DFT code, with the same PAW files. A threshold shift is the vacuum step of a blank, which is the same stack with a layer of HfO₂, less this stack's. The blank's layer has as many cations as this one. What HSE06 adds to the blank is taken from a blank with eight. No cell was tested for whether bonds still join the silica to the hafnia.", "check_against_measurements": "At this dose the method failed its check. With La, Al and Y, mean shifts from the blank were 0.165 V off, where predicting no shift gives 0.166, though the three came out in the measured order. From the stack with no layer, which wasn't the check's zero, they were 0.05 V off. The measured values were interpolated or scaled from other doses, and the other elements and quantities are unchecked at this one. Measured with Sr alone, in other stacks: the most negative of five caps of unknown dose (Kirsch et al., Applied Physics Letters, 2008), whose shifts were 0.25 to 0.6 V in size (Sivasubramani et al., VLSI Symposium 2007).", "limits": "There is no silicon channel, gate metal or fixed charge, and the layer was put at the interface by hand. The potentials have no explicit long-range electrostatics. PET-MAD's energies favour large dipoles more than r²SCAN's do, so it probably exaggerates differences between layers. The slab's free faces can set its gap. The melt's height is fixed by an assumed volume for each oxide, which the added thickness mostly repeats.", "note": "This is one small glass. Its step scatters from glass to glass by 0.6 to 1.2 V, depending on the layer, so only the mean of many is a prediction. A state's shares are as the DFT code divides it among the atoms, and another division would give other shares.", "zero_of_the_shifts": "The blank only adds HfO₂ to HfO₂, which should shift nothing, yet its vacuum step lies 0.21 ± 0.05 V from that of the stack with no layer, for an unknown cause. So the zero of these shifts is unsure by about that much, and those from the blank were mostly more negative than the measured ones.", "threshold_shift_of_all_cells_V": {"mean": -0.639, "standard_error": 0.076, "cells": 128, "mean_from_the_stack_with_no_layer": -0.425}, "r2SCAN": {"vacuum_step_hafnia_less_silica_eV": -1.349, "slab_gap_eV": 3.776, "highest_filled_state_shares": {"O": 0.94, "Si": 0.0, "Hf": 0.05, "Sr": 0.01}, "lowest_empty_state_shares": {"O": 0.4, "Si": 0.0, "Hf": 0.59, "Sr": 0.0}, "threshold_shift_V": -0.357, "largest_force_left_eV_per_angstrom": 0.065, "dopants": {"Sr": {"effective_coordination_number": 5.21, "oxygen_bond_angstrom": 2.556, "share_of_its_oxygens_on_Si": 0.32, "share_of_its_oxygens_on_Hf": 0.74}}, "Si_O_Si_bridges": 45, "oxygens_on_one_Si": 7, "O_O_bonds": 0}, "structure_from_the_learned_potentials": {"cell_angstrom": [10.5, 10.5, 28.0], "elements": "O O O O O Si Si O Si Si Si Si O O O O O O Si O O O Si O Si Si O Si Si O O O O O O Si O O O O Si O O O O Si Si Si O O O Si Si Si O O O O O O O Si O O O Si O O Si Si O O Hf Hf O Hf Hf O Hf O O O O O Hf O O O O Hf O O Hf Hf Hf Hf Hf O Hf O O Hf Hf O O O O O O O O Hf O O Hf O Hf O O O O O Hf O O Hf O O O O O Hf O O O O Hf O Hf O O O Hf O Sr O Sr Sr Sr O O O", "tags": "11100010101011010011110001001100010111001110101101010011110111000111000021212112221112111112212111112221211122222222222121111112212221112112122211111111", "positions_angstrom": [[7.241, 0.894, 9.648], [1.297, 7.791, 9.93], [0.32, 6.814, 13.066], [3.056, 2.138, 5.386], [9.836, 2.84, 7.678], [6.588, 8.017, 8.635], [9.519, 6.021, 12.484], [6.633, 6.939, 7.431], [2.803, 8.228, 9.449], [5.746, 5.693, 6.943], [5.631, 4.021, 12.476], [9.728, 3.36, 6.124], [9.138, 9.931, 10.641], [3.629, 1.538, 13.818], [7.892, 8.933, 8.481], [2.213, 0.695, 11.675], [4.562, 0.267, 6.553], [6.863, 2.815, 7.618], [6.702, 6.843, 11.649], [2.834, 2.847, 10.038], [7.03, 0.294, 12.016], [6.579, 7.336, 10.106], [1.737, 2.535, 6.219], [1.404, 1.349, 7.296], [3.181, 6.99, 6.799], [0.893, 6.218, 10.071], [0.522, 5.616, 8.628], [4.098, 9.515, 7.42], [8.647, 0.028, 12.11], [3.857, 9.591, 13.033], [2.936, 9.624, 8.571], [5.341, 8.984, 8.309], [10.031, 4.957, 6.249], [1.388, 3.258, 11.852], [1.696, 6.51, 6.397], [1.694, 1.964, 10.843], [3.75, 8.296, 10.741], [2.991, 7.154, 13.014], [3.284, 7.019, 8.433], [5.412, 4.876, 8.304], [3.662, 0.594, 12.477], [0.444, 1.723, 9.831], [6.352, 5.261, 11.739], [1.871, 3.975, 6.988], [4.049, 4.082, 12.052], [6.883, 3.196, 6.024], [1.665, 7.104, 13.958], [2.716, 4.044, 11.169], [3.531, 8.483, 6.297], [1.978, 5.95, 15.035], [0.426, 2.668, 5.264], [4.05, 8.155, 12.322], [5.512, 3.273, 8.419], [0.095, 1.511, 8.251], [10.066, 5.791, 10.906], [8.195, 6.974, 12.258], [2.227, 5.487, 10.672], [9.116, 4.585, 13.039], [6.562, 4.777, 5.894], [4.729, 0.949, 11.342], [9.018, 9.399, 13.201], [8.387, 10.28, 9.254], [9.449, 0.382, 8.153], [4.343, 6.039, 6.218], [8.344, 2.953, 5.416], [6.259, 1.439, 10.979], [5.71, 2.763, 9.922], [5.569, 7.622, 12.524], [0.892, 5.282, 7.089], [4.426, 1.811, 6.177], [4.299, 2.592, 7.6], [5.72, 2.302, 5.329], [7.361, 1.841, 22.306], [9.359, 0.3, 17.386], [2.108, 0.698, 22.726], [0.272, 8.169, 18.67], [3.86, 1.848, 22.306], [5.679, 7.152, 18.724], [9.866, 8.84, 14.871], [2.105, 5.951, 22.734], [0.357, 3.101, 20.727], [9.108, 8.391, 22.675], [7.429, 9.949, 17.209], [9.528, 6.961, 15.388], [4.046, 3.07, 18.494], [5.612, 0.697, 22.729], [5.6, 9.69, 19.101], [7.575, 4.483, 16.876], [3.807, 1.574, 17.005], [7.335, 3.42, 18.554], [7.462, 7.218, 16.822], [0.355, 5.626, 20.919], [3.855, 7.101, 22.304], [9.062, 5.964, 17.036], [9.108, 9.759, 21.197], [4.559, 2.592, 15.226], [7.325, 8.264, 18.52], [5.494, 4.38, 18.998], [0.168, 3.062, 18.471], [0.214, 4.14, 16.812], [9.105, 5.949, 22.736], [0.357, 1.844, 22.307], [5.609, 9.762, 21.201], [3.295, 6.646, 17.602], [5.607, 5.953, 22.733], [2.108, 9.148, 18.969], [4.31, 9.332, 16.9], [1.354, 8.598, 14.565], [7.36, 0.376, 20.908], [5.607, 3.139, 22.681], [9.108, 3.136, 22.689], [2.107, 9.765, 21.197], [2.104, 8.392, 22.669], [0.357, 8.352, 20.717], [7.358, 7.098, 22.306], [0.357, 0.379, 20.911], [9.107, 4.508, 21.214], [7.367, 3.099, 20.728], [5.604, 8.394, 22.675], [0.622, 6.473, 17.717], [3.858, 8.353, 20.717], [0.665, 1.257, 17.846], [2.008, 5.301, 16.896], [2.129, 3.942, 18.808], [0.042, 9.112, 16.922], [5.622, 0.325, 17.306], [9.506, 0.361, 15.42], [7.362, 8.348, 20.719], [3.857, 5.625, 20.92], [5.829, 1.943, 18.532], [3.861, 0.379, 20.913], [5.608, 4.513, 21.211], [2.109, 3.139, 22.681], [3.847, 4.048, 16.613], [9.115, 4.348, 19.117], [6.135, 1.572, 15.665], [0.356, 7.1, 22.303], [5.567, 4.017, 14.121], [4.014, 8.23, 18.585], [9.106, 0.692, 22.727], [9.197, 9.597, 19.105], [7.36, 5.625, 20.92], [2.105, 4.512, 21.21], [3.859, 3.101, 20.724], [9.048, 3.327, 10.962], [8.73, 2.096, 17.989], [8.335, 2.505, 14.4], [2.156, 10.328, 16.388], [5.533, 5.947, 16.556], [6.594, 2.724, 12.137], [9.31, 1.476, 12.404], [8.987, 7.075, 18.783]]}, "structure_after_r2SCAN": {"cell_angstrom": [10.5, 10.5, 28.0], "elements": "O O O O O Si Si O Si Si Si Si O O O O O O Si O O O Si O Si Si O Si Si O O O O O O Si O O O O Si O O O O Si Si Si O O O Si Si Si O O O O O O O Si O O O Si O O Si Si O O Hf Hf O Hf Hf O Hf O O O O O Hf O O O O Hf O O Hf Hf Hf Hf Hf O Hf O O Hf Hf O O O O O O O O Hf O O Hf O Hf O O O O O Hf O O Hf O O O O O Hf O O O O Hf O Hf O O O Hf O Sr O Sr Sr Sr O O O", "tags": "11100010101011010011110001001100010111001110101101010011110111000111000021212112221112111112212111112221211122222222222121111112212221112112122211111111", "positions_angstrom": [[7.2, 0.894, 9.616], [1.282, 7.831, 9.904], [0.326, 6.895, 12.925], [3.056, 2.138, 5.386], [9.836, 2.84, 7.678], [6.588, 8.017, 8.635], [9.497, 6.107, 12.426], [6.633, 6.939, 7.431], [2.798, 8.234, 9.44], [5.746, 5.693, 6.943], [5.62, 4.1, 12.41], [9.728, 3.36, 6.124], [9.115, 9.967, 10.623], [3.618, 1.633, 13.755], [7.892, 8.933, 8.481], [2.192, 0.73, 11.654], [4.562, 0.267, 6.553], [6.863, 2.815, 7.618], [6.692, 6.886, 11.639], [2.793, 2.902, 10.017], [6.999, 0.339, 11.988], [6.568, 7.364, 10.102], [1.737, 2.535, 6.219], [1.404, 1.349, 7.296], [3.181, 6.99, 6.799], [0.85, 6.268, 10.055], [0.522, 5.616, 8.628], [4.098, 9.515, 7.42], [8.62, 0.115, 12.063], [3.887, 9.66, 13.006], [2.936, 9.624, 8.571], [5.341, 8.984, 8.309], [10.031, 4.957, 6.249], [1.397, 3.29, 11.875], [1.696, 6.51, 6.397], [1.667, 2.012, 10.842], [3.768, 8.336, 10.709], [2.972, 7.239, 12.949], [3.284, 7.019, 8.433], [5.412, 4.876, 8.304], [3.65, 0.654, 12.438], [0.424, 1.767, 9.827], [6.395, 5.29, 11.646], [1.871, 3.975, 6.988], [4.048, 4.172, 11.972], [6.883, 3.196, 6.024], [1.623, 7.225, 13.854], [2.682, 4.096, 11.151], [3.531, 8.483, 6.297], [1.932, 6.08, 14.929], [0.426, 2.668, 5.264], [4.052, 8.22, 12.29], [5.512, 3.273, 8.419], [0.095, 1.511, 8.251], [9.977, 5.879, 10.827], [8.165, 7.055, 12.268], [2.162, 5.535, 10.689], [9.114, 4.662, 12.959], [6.562, 4.777, 5.894], [4.7, 0.992, 11.284], [8.982, 9.496, 13.155], [8.365, 10.295, 9.237], [9.449, 0.382, 8.153], [4.343, 6.039, 6.218], [8.344, 2.953, 5.416], [6.239, 1.47, 10.96], [5.734, 2.803, 9.922], [5.552, 7.639, 12.521], [0.892, 5.282, 7.089], [4.426, 1.811, 6.177], [4.299, 2.592, 7.6], [5.72, 2.302, 5.329], [7.381, 2.144, 22.138], [9.394, 0.569, 17.228], [2.128, 1.001, 22.558], [0.304, 8.433, 18.526], [3.88, 2.151, 22.138], [5.704, 7.44, 18.534], [9.859, 8.986, 14.809], [2.125, 6.254, 22.566], [0.378, 3.404, 20.559], [9.128, 8.694, 22.507], [7.459, 10.212, 17.04], [9.617, 7.089, 15.278], [4.083, 3.329, 18.352], [5.633, 1.0, 22.561], [5.605, 9.978, 18.933], [7.597, 4.718, 16.725], [3.817, 1.814, 16.87], [7.354, 3.675, 18.404], [7.537, 7.466, 16.669], [0.376, 5.93, 20.751], [3.876, 7.404, 22.136], [9.112, 6.163, 16.962], [9.129, 10.062, 21.029], [4.526, 2.791, 15.112], [7.364, 8.528, 18.349], [5.52, 4.646, 18.84], [0.185, 3.308, 18.331], [0.22, 4.396, 16.693], [9.126, 6.252, 22.568], [0.377, 2.147, 22.139], [5.629, 10.065, 21.033], [3.325, 6.933, 17.403], [5.628, 6.256, 22.565], [2.134, 9.427, 18.802], [4.327, 9.597, 16.716], [1.326, 8.736, 14.418], [7.38, 0.679, 20.74], [5.627, 3.443, 22.513], [9.129, 3.439, 22.521], [2.127, 10.068, 21.029], [2.125, 8.695, 22.502], [0.377, 8.656, 20.549], [7.379, 7.401, 22.138], [0.377, 0.682, 20.743], [9.128, 4.811, 21.046], [7.387, 3.402, 20.56], [5.624, 8.697, 22.508], [0.67, 6.713, 17.636], [3.879, 8.656, 20.549], [0.702, 1.531, 17.652], [2.042, 5.534, 16.806], [2.152, 4.207, 18.664], [0.073, 9.36, 16.776], [5.65, 0.572, 17.147], [9.54, 0.586, 15.272], [7.383, 8.651, 20.551], [3.877, 5.929, 20.752], [5.856, 2.208, 18.363], [3.881, 0.682, 20.745], [5.628, 4.817, 21.043], [2.13, 3.442, 22.513], [3.879, 4.295, 16.488], [9.131, 4.646, 18.938], [6.135, 1.825, 15.514], [0.376, 7.403, 22.135], [5.541, 4.221, 14.038], [4.029, 8.506, 18.405], [9.127, 0.996, 22.559], [9.23, 9.883, 18.942], [7.38, 5.928, 20.752], [2.125, 4.815, 21.042], [3.88, 3.404, 20.556], [8.943, 3.43, 10.855], [8.76, 2.344, 17.882], [8.346, 2.663, 14.316], [2.168, 10.585, 16.156], [5.58, 6.209, 16.37], [6.544, 2.764, 12.141], [9.259, 1.581, 12.29], [9.018, 7.353, 18.658]]}, "run_times": ["melt and quench of 2 cells with the learned potential PET-MAD, 64 runs (152 atoms): 2,214 to 6,472 s each on 4 vCPUs (AMD EPYC, Intel Xeon).", "r²SCAN relaxation, 128 runs (152 atoms): 79 to 532 s each on 16 vCPUs (AMD EPYC, Intel Xeon).", "HSE06 single point, 4 runs (152 atoms): 392 to 471 s each on 16 vCPUs (AMD EPYC)."]}